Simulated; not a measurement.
{"formula": "SrCa6Zn2", "space_group": "C2/m", "property": "electric field gradients and quadrupole couplings", "method": {"name": "r²SCAN", "program": "dft", "known_error": "In our tests on 74 crystals, 83 quadrupole couplings of various elements lay typically 10% from the measured ones, and within 25% four times in five, though small ones can be far off."}, "notes": ["The gradients are for atoms at rest. Vzz is the tensor's principal value of largest size. A coupling is the size of eQVzz/h, for the isotope's tabulated quadrupole moment Q (Stone, IAEA, INDC(NDS)-0833, 2021). A site's number counts its element's sites in the structure's order."], "caution": "Some of these results are doubtful; see the notes after them.", "values": {"sites": {"Sr": {"Vzz_1e21_V_per_m2": -3.27, "asymmetry": 0.25, "isotope": "87Sr", "quadrupole_coupling_size_MHz": 24.1, "highest_NQR_line_MHz": 4.0}, "Ca1": {"Vzz_1e21_V_per_m2": 1.5, "asymmetry": 0.44, "isotope": "43Ca", "quadrupole_coupling_size_MHz": 1.48, "highest_NQR_line_MHz": 0.31}, "Ca2": {"Vzz_1e21_V_per_m2": 1.52, "asymmetry": 0.28, "isotope": "43Ca", "quadrupole_coupling_size_MHz": 1.5, "highest_NQR_line_MHz": 0.319}, "Ca3": {"Vzz_1e21_V_per_m2": -0.72, "asymmetry": 0.27, "isotope": "43Ca", "quadrupole_coupling_size_MHz": 0.708, "highest_NQR_line_MHz": 0.151}, "Zn": {"Vzz_1e21_V_per_m2": -1.54, "asymmetry": 0.77, "Vzz_axis": "at 89° to its shortest bond (to Ca)", "isotope": "67Zn", "quadrupole_coupling_size_MHz": 4.55, "highest_NQR_line_MHz": 1.25}}}, "structure": {"cell": {"a": 13.582, "b": 3.837, "c": 13.269, "beta": 111.04}, "sites": [["Sr", "2a", 0, 0, 0], ["Ca", "4i", 0.0422, 0, 0.313], ["Ca", "4i", 0.2983, 0, 0.1323], ["Ca", "4i", 0.3298, 0, 0.4126], ["Zn", "4i", 0.3289, 0, 0.7766]], "relaxed_in": "r²SCAN", "starting_structure": "a calculated one from the Alexandria database"}, "ground_state": {"method": "r²SCAN", "program": "dft", "energy_above_hull_meV_per_atom": 41, "magnetic_order": "none"}, "notes_on_the_results": {"notes": ["At Sr, Ca1, Ca2 and Ca3, a coarser mesh of k-points may change the gradient by up to a quarter, or by 0.04 × 10²¹ V/m² where it is small."]}, "run_times": {"this_property": ["r²SCAN single point with electric field gradients, 2 runs (9 atoms): 19 s (576 k-points) and 35 s (1,458 k-points) on 16 vCPUs (AMD EPYC)."]}}